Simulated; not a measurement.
{"formula": "SnO", "space_group": "Pbcm", "property": "Seebeck coefficient against doping and temperature", "of": {"carriers": "electrons"}, "method": {"name": "Boltzmann equation at a constant relaxation time, on HSE06's bands with spin–orbit coupling, as our own script fitted them to its levels and r²SCAN's", "program": "The DFT code and BoltzTraP2 26.3.1", "known_error": "In our only tests with gaps over 1 eV in r²SCAN, on three oxides and TiCoSb, whose gaps reach 2.2 eV, it fell short of all 14 measured coefficients, typically by a third."}, "notes": ["BoltzTraP2 interpolated the bands from 526 k-points that symmetry leaves distinct, and misses further points near the edges by about 1 meV.", "Each mass is that of one parabolic band with as many electrons and the same conductivity or Seebeck coefficient.", "The values without an axis are for grains of all orientations side by side.", "While one sign of carrier conducts, the coefficient depends on how the relaxation time changes with energy, and not on its length. The second set of values has scattering in proportion to the density of states, which in doped crystals missed measurements by more, nearly always falling short, and sometimes had the wrong sign.", "Doping only moves the Fermi level in the static crystal's bands, which is crude at 10²¹ per cm³. Phonon drag and polarons are left out, and whether the crystal can be so doped or so heated isn't calculated.", "The remaining notes are on the crystal's structure and ground state.", "The gap in r²SCAN+rVV10 is typically 20 to 30% too narrow, by our tests."], "caution": "The crystal's structure or ground state is in some doubt; see the notes after the results.", "structure": {"cell": {"a": 5.86, "b": 5.486, "c": 4.41}, "sites": [["Sn", "4d", 0.2262, 0.0174, 0.25], ["O", "4d", 0.1175, 0.3929, 0.25]], "relaxed_in": "r²SCAN+rVV10", "starting_structure": "a calculated one from the Open Quantum Materials Database"}, "values": {"net_doping_per_cm3": [1e+18, 1e+19, 1e+20, 1e+21], "seebeck_coefficient_microvolt_per_K": {"300 K": [-495, -300, -135, -41], "600 K": [-603, -406, -220, -77], "900 K": [-664, -466, -273, -108]}, "seebeck_coefficient_with_scattering_by_density_of_states_microvolt_per_K": {"300 K": [-435, -241, -82, -21], "600 K": [-533, -336, -155, -41], "900 K": [-593, -396, -206, -60]}, "seebeck_coefficient_by_axis_microvolt_per_K": {"a": {"300 K": [-498, -303, -139, -42], "600 K": [-608, -411, -224, -80], "900 K": [-669, -471, -278, -111]}, "b": {"300 K": [-498, -304, -144, -43], "600 K": [-614, -417, -230, -82], "900 K": [-675, -477, -284, -115]}, "c": {"300 K": [-492, -297, -128, -38], "600 K": [-593, -396, -210, -71], "900 K": [-652, -455, -262, -99]}}, "conductivity_over_relaxation_time_1e18_per_ohm_m_s": {"300 K": [0.074, 0.74, 7.2, 66], "600 K": [0.071, 0.71, 7.0, 64], "900 K": [0.068, 0.68, 6.8, 61]}, "conductivity_over_relaxation_time_by_axis_1e18_per_ohm_m_s": {"a": {"300 K": [0.063, 0.63, 6.2, 60], "600 K": [0.062, 0.62, 6.2, 59], "900 K": [0.061, 0.61, 6.1, 57]}, "b": {"300 K": [0.058, 0.58, 5.8, 62], "600 K": [0.06, 0.6, 6.0, 60], "900 K": [0.06, 0.6, 6.0, 58]}, "c": {"300 K": [0.1, 1.0, 9.7, 75], "600 K": [0.093, 0.92, 8.9, 73], "900 K": [0.084, 0.84, 8.2, 68]}}, "fermi_level_above_the_conduction_band_bottom_eV": {"300 K": [-0.08, -0.02, 0.07, 0.29], "600 K": [-0.22, -0.1, 0.03, 0.28], "900 K": [-0.39, -0.21, -0.02, 0.26]}, "conductivity_mass_in_electron_masses": {"300 K": [0.38, 0.38, 0.39, 0.43], "600 K": [0.39, 0.39, 0.4, 0.44], "900 K": [0.41, 0.41, 0.42, 0.46]}, "seebeck_mass_in_electron_masses": {"300 K": [1.0, 1.0, 1.1, 1.4], "600 K": [1.2, 1.2, 1.2, 1.3], "900 K": [1.2, 1.3, 1.3, 1.3]}, "highest_power_factor_over_relaxation_time_1e10_W_per_m_K2_s": {"300 K": 14, "600 K": 43, "900 K": 76}, "doping_at_that_power_factor_per_cm3": {"300 K": 2e+20, "600 K": 4e+20, "900 K": 6e+20}, "seebeck_coefficient_at_that_power_factor_microvolt_per_K": {"300 K": -96, "600 K": -124, "900 K": -142}, "with_a_coefficient_of_at_least_100_microvolt_per_K": {"highest_power_factor_over_relaxation_time_1e10_W_per_m_K2_s": {"300 K": 14}, "doping_at_that_power_factor_per_cm3": {"300 K": 2e+20}, "seebeck_coefficient_at_that_power_factor_microvolt_per_K": {"300 K": -102}}, "gap_of_these_bands_eV": 2.3}, "ground_state": {"method": "r²SCAN+rVV10", "program": "dft", "energy_above_hull_meV_per_atom": 90, "magnetic_order": "none"}, "notes_on_the_results": {"notes": ["The bands are r²SCAN's, corrected by a fit to HSE06's own levels at 52 k-points. Near the edges the fit misses a point that is left out of it by about 4 meV, on average.", "The bands have a gap of 2.30 eV, against a gap of 1.92 eV in r²SCAN with spin–orbit coupling.", "Within 0.3 eV of their bottom, the conduction bands have minima at a point near k = (0.5, 0.43, 0.36) (4 valleys) and at a point near k = (0.27, 0, 0) (2 valleys, 0.09 eV higher). Here k is in the reciprocal axes of the conventional cell. Valleys with a barrier of under 15 meV between them count as one.", "The highest power factor is sought among the dopings of 10¹⁷ to 10²¹ per cm³ that give the coefficient the carriers' own sign, and leave the Fermi level within 0.5 eV of the gap. At 300 K its coefficient is under 100 μV/K in size, so the carriers' own conduction of heat would leave a poor thermoelectric.", "The remaining notes are on the crystal's structure and ground state.", "Another structure of this formula, a measured one (COD 1100021) in space group P4/nmm, lies 51 meV per atom below the crystal."]}, "run_times": {"this_property": ["r²SCAN single point, 2 runs (8 atoms): 6 s (72 k-points) and 10 s (280 k-points) on 4 vCPUs (AMD EPYC).", "r²SCAN single point with band energies, 3 runs (8 atoms, 72 k-points): from 6 s (bands at 10 k-points) to 10 s (bands at 104 k-points) on 4 vCPUs (AMD EPYC), summing to 25 s.", "r²SCAN+SOC single point with band energies, 5 runs (8 atoms, 72 k-points): from 10 s (bands at 60 k-points) to 29 s (bands at 129 k-points) on 16 vCPUs (Intel Xeon), summing to 1.7 min.", "r²SCAN+SOC single point with band energies, 4 runs (8 atoms, 72 k-points): from 18 s (bands at 6 k-points) to 21 s (bands at 4 k-points) on 4 vCPUs (Intel Xeon), summing to 78 s.", "Gaussian-process model of a hybrid's correction to the bands, 3 runs: 1 s each on 4 vCPUs (AMD EPYC), summing to 3 s.", "HSE06+SOC single point with band energies, 2 runs (8 atoms, 36 k-points, light settings): 31 s (bands at 18 k-points) and 53 s (bands at 22 k-points) on 16 vCPUs (Intel Xeon).", "BoltzTraP2, band interpolation and Boltzmann transport (8 atoms, 7 bands, 526 irreducible k-points): 17 s on 4 vCPUs (AMD EPYC).", "BoltzTraP2, band interpolation and search for valleys (8 atoms, 7 bands, 526 irreducible k-points): 19 s on 4 vCPUs (AMD EPYC).", "Together these used 60 vCPU-minutes."]}}